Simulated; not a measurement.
{"material": "amorphous La₀.₈Al₀.₂O₁.₂₉N₀.₁₄ on 4H-SiC", "family": "amorphous insulators on GaN and silicon carbide", "design": {"channel": "4H-SiC", "host": "La", "guest": "Al", "share": 0.2, "nitrogen": 0.1}, "what": "one cell of amorphous La₀.₈Al₀.₂O₁.₂₉N₀.₁₄", "formula": "Al8La32N6O51", "method": "Quenched from the melt with the learned potential PET-MAD, which also gave the vibrations, and relaxed with its cell in r²SCAN (our DFT code). The gap with vibrations is from one snapshot, so its difference from the gap at rest is noisy. A gap is at Γ. It passes over one filled level for every 20 anions, and up to as many empty ones that are spread over fewer than ten atoms. The optical permittivity is from r²SCAN in VASP.", "check_against_measurements": {"summary": "Barriers for holes were compared with 18 photoemission values from three groups, mostly of simple oxides on GaN. A change of insulator within one group's values was 0.63 eV off, against 1.03 eV for predicting no change, but among the metal oxides alone it was hardly better than predicting no change. Barriers for electrons failed the same check (1.6 eV off, no better than no change), and oxynitrides, the interface's own dipole and the other properties are unchecked.", "properties": {"barrier for holes": {"bar": "missed, with an error in a change of 0.63 eV, where 0.5 was allowed and predicting no change gives 1.03", "least_change_taken_as_resolved": "0.65 eV"}}, "failed": {"barrier for electrons": "an error in a change of 1.63 eV, against a bar of 0.50 and 1.60 for predicting no change"}}, "known_limit": "Against 12 measured cases on GaN and SiC, ten of this method's conduction edges were within about 0.8 eV, as often high as low. MgO's was about 3 eV too low, and that of an oxide of Al and Ti 1.5 eV too high. So a change in the barrier for electrons between insulators was no better than predicting none.", "caveats": ["By our own rule, a cell is partly crystallised if its cations' strongest Bragg peak is over half a perfect crystal's. Glassy ones have 0.15 to 0.4 of it, and some lie between.", "The hybrid's gaps of these glasses can miss those of real films by about 2 eV either way. Silica's is 9.9 eV against a measured 8.9 (Afanas'ev and Stesmans, 2000), and MgO's barriers on GaN are 2.3 eV for holes and 0.1 for electrons, against a measured 1.2 and 2.8 (Supardan and colleagues, 2019)."], "quench_ps": 13.8, "partly_crystallised": false, "density_g_cm3": 5.704, "optical_permittivity_zz": 4.321, "gap_ev": {"r2scan": 2.43, "hse06": 3.23, "dielectric_dependent_pbe0": 3.827, "dielectric_dependent_pbe0_with_vibrations": 3.855}, "cations": {"Al": {"anions_around": 4.125, "median_bond_angstrom": 1.79}, "La": {"anions_around": 6.406, "median_bond_angstrom": 2.474}}, "largest_force_left_ev_angstrom": 0.017, "structure_from_learned_potential": {"lattice_angstrom": [[11.826, 0.0, 0.0], [0.0, 11.826, 0.0], [0.0, 0.0, 11.826]], "sites_fractional": [["O", 0.7383, 0.1007, 0.3976], ["La", 0.5254, 0.4047, 0.872], ["O", 0.2222, 0.3489, 0.1751], ["La", 0.7768, 0.5109, 0.5118], ["La", 0.4005, 0.2513, 0.1813], ["O", 0.2107, 0.0624, 0.994], ["O", 0.4018, 0.0483, 0.2236], ["La", 0.9109, 0.7587, 0.7695], ["O", 0.4031, 0.4671, 0.2692], ["O", 0.8545, 0.161, 0.8798], ["O", 0.0336, 0.8506, 0.6239], ["O", 0.3066, 0.7613, 0.5421], ["N", 0.45, 0.756, 0.2406], ["O", 0.8086, 0.6971, 0.9333], ["Al", 0.9954, 0.49, 0.683], ["La", 0.0791, 0.7007, 0.1579], ["O", 0.9981, 0.5563, 0.5448], ["O", 0.4033, 0.2455, 0.3966], ["La", 0.2164, 0.4181, 0.965], ["La", 0.2008, 0.0064, 0.1803], ["N", 0.5791, 0.9044, 0.3988], ["O", 0.9538, 0.5765, 0.7925], ["La", 0.3192, 0.1693, 0.8522], ["La", 0.5057, 0.086, 0.4581], ["La", 0.0237, 0.3346, 0.2204], ["O", 0.8608, 0.2209, 0.176], ["O", 0.3252, 0.4817, 0.5689], ["La", 0.557, 0.9692, 0.8058], ["O", 0.9243, 0.9382, 0.4502], ["O", 0.2712, 0.2521, 0.6646], ["O", 0.1092, 0.0701, 0.5805], ["O", 0.1353, 0.8143, 0.3237], ["La", 0.7399, 0.2822, 0.3395], ["Al", 0.9851, 0.9895, 0.5795], ["O", 0.7347, 0.0114, 0.1109], ["La", 0.7322, 0.9385, 0.5266], ["La", 0.7293, 0.224, 0.6834], ["O", 0.021, 0.3709, 0.0241], ["O", 0.9883, 0.9685, 0.8632], ["La", 0.3776, 0.6436, 0.6787], ["La", 0.8793, 0.5093, 0.9708], ["O", 0.8938, 0.3782, 0.6678], ["N", 0.562, 0.6041, 0.5441], ["O", 0.0269, 0.7504, 0.9766], ["O", 0.2251, 0.826, 0.0912], ["La", 0.909, 0.0396, 0.2708], ["La", 0.3796, 0.7079, 0.0733], ["O", 0.0986, 0.3278, 0.5054], ["N", 0.3841, 0.307, 0.9869], ["O", 0.517, 0.8581, 0.9953], ["La", 0.1627, 0.8754, 0.9143], ["La", 0.0503, 0.2396, 0.6834], ["La", 0.996, 0.7527, 0.4433], ["O", 0.7631, 0.9255, 0.8376], ["N", 0.8744, 0.0683, 0.6544], ["La", 0.5595, 0.9329, 0.1852], ["O", 0.9133, 0.5706, 0.1592], ["Al", 0.2656, 0.4008, 0.6771], ["La", 0.6222, 0.7025, 0.9252], ["O", 0.1387, 0.2423, 0.8635], ["Al", 0.6329, 0.6694, 0.6648], ["O", 0.9011, 0.7982, 0.2166], ["La", 0.594, 0.4846, 0.1596], ["Al", 0.2559, 0.48, 0.24], ["O", 0.1338, 0.5004, 0.3325], ["La", 0.2438, 0.9163, 0.6424], ["Al", 0.8659, 0.0304, 0.8034], ["La", 0.0246, 0.155, 0.9913], ["Al", 0.8241, 0.6688, 0.2299], ["La", 0.7142, 0.2029, 0.0293], ["La", 0.3293, 0.8376, 0.3716], ["O", 0.233, 0.5708, 0.1212], ["O", 0.7068, 0.4102, 0.0016], ["O", 0.1251, 0.4331, 0.719], ["O", 0.9106, 0.4044, 0.3849], ["La", 0.5974, 0.7029, 0.3689], ["O", 0.7732, 0.7146, 0.6288], ["O", 0.5021, 0.5637, 0.0005], ["La", 0.2139, 0.183, 0.4443], ["O", 0.6124, 0.0593, 0.6302], ["N", 0.0891, 0.143, 0.2804], ["O", 0.3436, 0.4589, 0.7949], ["O", 0.6039, 0.2077, 0.8429], ["Al", 0.0437, 0.45, 0.4454], ["O", 0.3682, 0.9979, 0.7716], ["O", 0.8153, 0.6658, 0.3814], ["O", 0.6028, 0.2773, 0.1882], ["O", 0.3268, 0.0086, 0.4811], ["La", 0.479, 0.4276, 0.4618], ["O", 0.5588, 0.7821, 0.7355], ["O", 0.6545, 0.4761, 0.3456], ["La", 0.8606, 0.8752, 0.0294], ["O", 0.6878, 0.6723, 0.17], ["O", 0.6603, 0.3274, 0.5313], ["O", 0.6219, 0.5667, 0.7775], ["O", 0.261, 0.7661, 0.7858], ["O", 0.0075, 0.9864, 0.1044]]}, "structure_after_r2scan": {"lattice_angstrom": [[11.566, -0.342, -0.232], [-0.342, 12.359, 0.241], [-0.232, 0.241, 11.344]], "sites_fractional": [["O", 0.6993, 0.1104, 0.4225], ["La", 0.5366, 0.4258, 0.8381], ["O", 0.1965, 0.3493, 0.1448], ["La", 0.778, 0.4877, 0.5272], ["La", 0.3658, 0.2335, 0.1648], ["O", 0.2294, 0.092, 0.0562], ["O", 0.4166, 0.0306, 0.2367], ["La", 0.9312, 0.7647, 0.7872], ["O", 0.3856, 0.4415, 0.2639], ["O", 0.8221, 0.1542, 0.8772], ["O", 0.0378, 0.8718, 0.6377], ["O", 0.3138, 0.7796, 0.549], ["N", 0.4512, 0.711, 0.2313], ["O", 0.8474, 0.6904, 0.9634], ["Al", 0.0118, 0.502, 0.689], ["La", 0.0847, 0.7033, 0.1394], ["O", 0.0107, 0.557, 0.541], ["O", 0.4032, 0.2318, 0.3903], ["La", 0.2197, 0.4237, 0.9391], ["La", 0.1864, 0.9965, 0.244], ["N", 0.5769, 0.8727, 0.395], ["O", 0.9907, 0.5931, 0.7955], ["La", 0.355, 0.2021, 0.8223], ["La", 0.4877, 0.0687, 0.432], ["La", 0.9943, 0.3657, 0.2009], ["O", 0.8365, 0.2354, 0.1834], ["O", 0.3117, 0.5124, 0.5401], ["La", 0.501, 0.9151, 0.8058], ["O", 0.9113, 0.9429, 0.4528], ["O", 0.3285, 0.2952, 0.6378], ["O", 0.1008, 0.0911, 0.595], ["O", 0.1284, 0.7924, 0.328], ["La", 0.7107, 0.2837, 0.3415], ["Al", 0.9777, 0.9991, 0.5859], ["O", 0.744, 0.0063, 0.1382], ["La", 0.7122, 0.9207, 0.5474], ["La", 0.6942, 0.185, 0.6772], ["O", 0.996, 0.3641, 0.9894], ["O", 0.0104, 0.0267, 0.8866], ["La", 0.3924, 0.6503, 0.6676], ["La", 0.8654, 0.497, 0.9333], ["O", 0.8965, 0.3993, 0.6905], ["N", 0.5733, 0.5849, 0.5578], ["O", 0.0513, 0.8044, 0.9633], ["O", 0.2503, 0.8385, 0.1142], ["La", 0.8909, 0.0719, 0.2878], ["La", 0.3754, 0.7084, 0.0387], ["O", 0.1182, 0.3503, 0.5371], ["N", 0.3977, 0.3293, 0.9809], ["O", 0.5405, 0.8469, 0.9971], ["La", 0.1943, 0.9364, 0.9388], ["La", 0.0234, 0.246, 0.7057], ["La", 0.9669, 0.7543, 0.4373], ["O", 0.7962, 0.9067, 0.8494], ["N", 0.8646, 0.0665, 0.6579], ["La", 0.564, 0.9247, 0.1879], ["O", 0.9217, 0.5408, 0.148], ["Al", 0.2558, 0.4184, 0.6465], ["La", 0.656, 0.6985, 0.9438], ["O", 0.1583, 0.2402, 0.8587], ["Al", 0.6634, 0.6643, 0.6637], ["O", 0.9069, 0.7583, 0.2125], ["La", 0.5543, 0.4659, 0.1434], ["Al", 0.2443, 0.4695, 0.2203], ["O", 0.1319, 0.4835, 0.3215], ["La", 0.2358, 0.9238, 0.6273], ["Al", 0.8705, 0.0344, 0.8165], ["La", 0.0484, 0.1694, 0.0211], ["Al", 0.83, 0.6286, 0.2132], ["La", 0.694, 0.2127, 0.0215], ["La", 0.3405, 0.8017, 0.3503], ["O", 0.2264, 0.5689, 0.1019], ["O", 0.6882, 0.402, 0.9886], ["O", 0.1332, 0.4336, 0.7354], ["O", 0.9099, 0.3917, 0.3978], ["La", 0.61, 0.6766, 0.3602], ["O", 0.79, 0.7336, 0.6037], ["O", 0.5013, 0.574, 0.9669], ["La", 0.207, 0.2011, 0.4554], ["O", 0.5724, 0.0264, 0.6387], ["N", 0.0869, 0.1575, 0.2883], ["O", 0.3491, 0.4788, 0.7717], ["O", 0.5731, 0.2261, 0.8286], ["Al", 0.0492, 0.4508, 0.4487], ["O", 0.3294, 0.018, 0.7916], ["O", 0.8189, 0.6253, 0.3706], ["O", 0.5793, 0.2649, 0.1816], ["O", 0.2851, 0.0078, 0.4508], ["La", 0.4628, 0.4143, 0.467], ["O", 0.5813, 0.7634, 0.728], ["O", 0.6309, 0.4586, 0.3425], ["La", 0.8693, 0.8865, 0.0504], ["O", 0.6884, 0.632, 0.153], ["O", 0.6534, 0.3276, 0.5483], ["O", 0.7021, 0.5766, 0.7868], ["O", 0.338, 0.7937, 0.822], ["O", 0.0049, 0.9908, 0.1428]]}, "run_times": ["r²SCAN and HSE06 on the channel's crystal in our DFT code (8 atoms): 8 s on 16 vCPUs (Intel Xeon).", "melt, quench and vibrations of the glass with PET-MAD, 6 runs (97 atoms): 1,445 to 1,793 s each on 4 vCPUs (AMD EPYC).", "r²SCAN relaxation of the glass in our DFT code, 6 runs (97 atoms): 278 to 640 s each on 16 vCPUs (AMD EPYC, Intel Xeon).", "levels of the glass in our DFT code, once with HSE06 and twice with dielectric-dependent PBE0, 6 runs (97 atoms): 256 to 972 s each on 16 vCPUs (AMD EPYC, Intel Xeon).", "melt and quench of the insulator on the channel with PET-MAD, 10 runs (267 atoms): 594 to 1,360 s each on 16 vCPUs (AMD EPYC, Intel Xeon).", "r²SCAN relaxation of the stack in our DFT code, 10 runs (363 atoms): 257 to 464 s each on 16 vCPUs (AMD EPYC, Intel Xeon)."]}